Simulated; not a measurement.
{"formula": "Cs3Ca2CdF9", "space_group": "P-3m1", "property": "refractive index and optical absorption", "method": {"name": "r²SCAN by independent particles, moved to HSE06's gap, without excitons, local fields, phonons or spin–orbit coupling", "program": "dft", "known_error": "In our tests on 54 crystals with direct gaps over 1.2 eV, it missed the refractive index measured below the gap by 3% on average, while Abbe numbers were about a quarter too high, and absorption near the edge was often only half the measured."}, "notes": ["The onsets rest on HSE06's gap, which is too narrow in such halides, and leave out excitons, which lower a real edge and so take back part of that error. In our tests on five, that gap lay from 1.5 eV under the measured edge of absorption to 0.3 above it.", "The remaining notes are on the crystal's structure and ground state.", "The gap of a halide in r²SCAN is typically 25 to 35% too narrow, by our tests."], "values": {"refractive_index_at_long_wavelengths": 1.52, "electronic_permittivity": 2.31, "refractive_index_at_589_nm": 1.53, "birefringence_at_long_wavelengths": 0.0, "birefringence_at_589_nm": 0.0, "abbe_number": 86, "onset_of_direct_absorption_at_1_per_μm_eV": 8.24, "onset_above_band_gap_eV": 0.41, "onset_of_direct_absorption_at_10_per_μm_eV": 8.64, "direct_absorption_at_589_nm_per_μm": 0, "efficiency_of_an_ideal_solar_cell_0.5_μm_thick_by_direct_absorption_percent": 0.0}, "structure": {"cell": {"a": 6.367, "c": 7.8}, "sites": [["Cs", "1a", 0, 0, 0], ["Cs", "2d", "1/3", "2/3", 0.3362], ["Ca", "2d", "1/3", "2/3", 0.8336], ["Cd", "1b", 0, 0, 0.5], ["F", "3e", 0.5, 0, 0], ["F", "6i", 0.1661, 0.8339, 0.6661]], "relaxed_in": "r²SCAN", "starting_structure": "a calculated one from the Alexandria database"}, "ground_state": {"method": "r²SCAN", "program": "dft", "energy_above_hull_meV_per_atom": 0, "magnetic_order": "none"}, "notes_on_the_results": {"notes": ["Every transition is moved up by 1.32 eV, which makes the least direct gap 7.93 eV, as in HSE06. The band gap in HSE06 is 7.83 eV, and without phonons nothing is absorbed between the two.", "The transition across r²SCAN's least direct gap, at Γ, is forbidden or nearly so: its Kane energy 2|p|²/m is under 0.01 eV. The first transition at that point whose mean Kane energy is 1 eV or more lies 0.32 eV higher.", "Direct absorption that is under 1 per μm, but can still matter in a thick piece, begins at the least direct gap of 7.93 eV.", "Up to 15 eV, the mean ε₂, smoothed by 0.1 eV, has peaks of 0.96 at 9.1 eV and 3.4 at 11.5 eV."]}, "run_times": {"this_property": ["HSE06 single point with band energies (15 atoms, 18 k-points, bands at 2 k-points): 12 s on 16 vCPUs (AMD EPYC).", "r²SCAN single point with independent-particle optics (15 atoms, 72 k-points, 138 bands, k·p interpolation between the k-points): 96 s on 4 vCPUs (Intel Xeon).", "r²SCAN single point with independent-particle optics (15 atoms, 72 k-points, 1 k-point for the optics, 50 empty bands): 22 s on 4 vCPUs (Intel Xeon).", "Together these used 11 vCPU-minutes."]}}